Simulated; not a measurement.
{"formula": "ThOTe", "space_group": "P4/nmm", "property": "dielectric response", "method": {"name": "r²SCAN perturbation theory, at 0 K", "program": "dft", "known_error": "In our tests against measurements, in r²SCAN, electronic permittivities of main-group and closed-shell compounds were typically 4% too high (65 crystals), and static ones from 20 to 40 were 16% off (20, mostly measured at room temperature)."}, "notes": ["In our tests on crystals that have gaps under 1.5 eV and no Pb or Bi, the electronic permittivity was up to 40% off.", "The indices and the reflectance, at normal incidence, hold well below the gap and above the vibrations, and the polarisability is by Clausius and Mossotti's relation. A single permittivity is a mean over directions, and the single index and the reflectance follow from the mean electronic permittivity. The principal indices are listed lowest first, and the birefringence is their spread.", "Tensors have x along a and y in the plane of a and b, and a Born tensor is that of the atom at its site's listed position, with a row for each direction of the field.", "The listed frequencies are harmonic, at Γ and transverse, with each degenerate set given once. Stability away from Γ wasn't calculated.", "The values leave out spin–orbit coupling.", "The remaining notes are on the crystal's structure and ground state.", "With spin–orbit coupling a gap in r²SCAN is usually too narrow, so it needn't be nearer the real one than the gap without."], "caution": "Some of these results are doubtful; see the notes after them.", "structure": {"origin_choice": 2, "cell": {"a": 4.041, "c": 8.969}, "sites": [["Th", "2c", 0.25, 0.25, 0.1466], ["O", "2a", 0.75, 0.25, 0], ["Te", "2c", 0.25, 0.25, 0.6724]], "relaxed_in": "r²SCAN", "starting_structure": "a measured one from the Crystallography Open Database"}, "values": {"static_permittivity": 22.2, "electronic_permittivity": 8.15, "ionic_permittivity": 14.0, "refractive_index": 2.85, "principal_refractive_indices": [2.568, 2.988, 2.988], "birefringence": 0.419, "reflectance_below_the_gap": 0.231, "electronic_polarisability_Å3_per_formula_unit": 12.3, "static_permittivity_tensor": [[27.4, 0, 0], [0, 27.4, 0], [0, 0, 11.7]], "electronic_permittivity_tensor": [[8.93, 0, 0], [0, 8.93, 0], [0, 0, 6.6]], "born_charges_e": [{"site": "Th", "mean": 5.74, "tensor": [[6.21, 0, 0], [0, 6.21, 0], [0, 0, 4.78]]}, {"site": "O", "mean": -3.36, "tensor": [[-3.26, 0, 0], [0, -3.26, 0], [0, 0, -3.54]]}, {"site": "Te", "mean": -2.38, "tensor": [[-2.95, 0, 0], [0, -2.95, 0], [0, 0, -1.23]]}], "infrared_active_frequencies_cm-1": [99, 119, 270, 463], "permittivity_that_each_adds": [7.84, 0.81, 4.48, 0.88], "other_optical_frequencies_cm-1": [71, 99, 110, 167, 326, 418], "highest_polar_longitudinal_frequency_cm-1": 549}, "ground_state": {"method": "r²SCAN", "program": "dft", "energy_above_hull_meV_per_atom": 0, "magnetic_order": "none"}, "notes_on_the_results": {"notes": ["The k-mesh may be coarse for the vibrations. It wasn't refined further, since a small error in their forces would change the static permittivity by under 4%.", "The least direct gap is only 1.10 eV in r²SCAN, whose gaps are usually too narrow, so the electronic permittivity and the figures that grow with it may be too large. In our tests r²SCAN's ε∞ was 7% above measurement in GaAs, but 29% in Cu₂O, whose band edge has d states.", "Of the 14.0 that the ions add to the mean permittivity, 7.84 comes from the vibration at 99 cm⁻¹ (kinetic energy 65% Te and 34% Th) and 4.48 from that at 270 cm⁻¹ (96% O). The polar vibrations' mean frequency, weighted by what each adds and taken over inverse squares, is 123 cm⁻¹.", "The lowest optical vibration's kinetic energy is 58% Te and 42% Th, and the highest one's 95% O.", "The structure's symmetry forbids piezoelectricity.", "The remaining notes are on the crystal's structure and ground state.", "The crystal's relaxation moved far from the starting structure.", "Its volume ends 14% larger and its cell's c ends 19% longer than in the measured structure from which it began, which is beyond the usual error.", "At its size, the gap in r²SCAN is typically 20 to 40% too narrow, by our tests, and can be under half the real one."]}, "run_times": {"this_property": ["r²SCAN DFPT Γ-point phonons, permittivity and Born charges with their ground state (6 atoms, 144 k-points, 486-point k-mesh for the density and further k-points of its own for the field's response): 37 s on 16 vCPUs (AMD EPYC)."]}}